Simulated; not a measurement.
{"material": "amorphous Si₇₆Al₁₆Sr₈ oxide", "family": "silicate glasses and oxynitrides", "design": {"base": "Si", "second": "Sr", "second_percent": 8, "third": "Al", "third_percent": 16, "fourth": null, "fourth_percent": 0, "nitrogen": 0}, "nominal_atomic_percent": {"Al": 5.63, "O": 64.79, "Si": 26.76, "Sr": 2.82}, "method": "The learned potential PET-MAD-S 1.6 cooled 6 melts of about 101 atoms (starting temperature 4100 to 4500 K) at 91 to 99 K/ps, with its pressure corrected to DFT's, to 45% of their starting temperature, and then to 300 K in a few ps. r²SCAN+rVV10 then relaxed each glass's atoms and volume at 0 K. Springs kept the hot anions from pairing. So fast a quench leaves more disorder than a real glass has, and the composition may really crystallise or unmix. VASP then calculated the cells in r²SCAN+rVV10 at one k-point, without spin. A cell counts as relaxed if no force is over 0.15 eV/Å. A learned potential proposes how the ions follow a strain or a field, and directions in which it slides are pinned. That can leave one cell's modulus a fifth too high. The moduli are Voigt's averages, an upper bound. Neighbours are counted within 1.32 times the cation's usual distance to its three nearest anions, and their means are over the cations. The mean bond length averages each kind of bond's median. The formation energy is from the elements' crystals and molecules, whose runs had their own cutoff and k-meshes, with no correction. The electrons' responses are plain r²SCAN's. The spectrum is of independent electrons on a finer mesh, with the empty bands raised by HSE06's shift. Tauc's line is fitted where α is 30,000 to 200,000 per cm, and no gap is given where it ends well below the cells' lowest transitions. The index is at 633 nm, from ε∞ in a finite field, with that spectrum's dispersion.", "check_against_measurements": {"summary": "Against measurements on dense films and bulk glasses of oxides and oxynitrides, this method's mean error, and its root-mean-square error in a change, were: density 1% low and 5% (45 cases); Young's modulus 18% low and 21% (29 cases); index 1% high and 3% (34 cases); dielectric constant κ 3% low and 37% (76 cases); Tauc gap 13% low and 23% (31 cases, and 1 with no value). Over amorphous materials of all sorts, they were 1% high and 2% for 50 bond lengths, and 1% high and 13% for 53 coordination numbers. No formation energy or thermal conductivity was compared.", "properties": {"density": {"bar": "met", "least_change_taken_as_resolved": "12%"}, "Young's modulus": {"bar": "missed, with an error in a change of 21% (23% among films), against a bar of 11% and 64% for predicting no change", "least_change_taken_as_resolved": "26%"}, "refractive index": {"bar": "missed, with an error in a change of 4.1% among films, against a bar of 3.5% and 19% for predicting no change", "least_change_taken_as_resolved": "7%"}, "dielectric constant κ": {"bar": "missed, with an error in a change of 37% (45% among films), against a bar of 15% and 90% for predicting no change", "least_change_taken_as_resolved": "57%"}, "Tauc gap": {"bar": "missed, with an error in a change of 23%, against a bar of 9% and 39% for predicting no change", "least_change_taken_as_resolved": "26%"}, "mean bond length": {"bar": "missed, with an error in a change of 2.7% among films, against a bar of 2% and 22% for predicting no change", "least_change_taken_as_resolved": "4%"}, "mean coordination number": {"bar": "missed, with an error in a change of 13% (15% among films), against a bar of 10% and 69% for predicting no change", "least_change_taken_as_resolved": "17%"}}}, "density_g_per_cm3": {"mean": 2.465, "standard_error": 0.022, "cells": 6}, "youngs_modulus_gpa": {"mean": 69.876, "standard_error": 4.077, "cells": 5}, "refractive_index": {"mean": 1.498, "standard_error": 0.004, "cells": 4}, "static_dielectric_constant": {"mean": 4.767, "standard_error": 0.108, "cells": 4}, "tauc_gap_ev": {"mean": 6.917, "standard_error": 0.011, "cells": 4}, "mean_coordination": {"mean": 4.202, "standard_error": 0.031, "cells": 6}, "mean_bond_length_angstrom": {"mean": 1.768, "standard_error": 0.011, "cells": 6}, "formation_energy_ev_per_atom": {"mean": -3.029, "standard_error": 0.006, "cells": 6}, "reuss_lower_bound_on_youngs_modulus_gpa": 62.857, "neighbours": {"Al": {"O": {"number": 4.088, "median_distance_angstrom": 1.749}}, "O": {"Al": {"number": 0.355, "median_distance_angstrom": 1.749}, "Si": {"number": 1.656, "median_distance_angstrom": 1.622}, "Sr": {"number": 0.273, "median_distance_angstrom": 2.678}}, "Si": {"O": {"number": 4.006, "median_distance_angstrom": 1.622}}, "Sr": {"O": {"number": 6.294, "median_distance_angstrom": 2.678}}}, "spectrum": {"note": "Near and below the gap it includes the defect states that so fast a quench leaves.", "photon_energy_ev": [5.9, 6.4, 6.9, 7.4, 7.9, 8.4, 8.9, 9.4, 9.9], "epsilon_2": [0.003, 0.013, 0.035, 0.076, 0.18, 0.357, 0.569, 0.816, 1.038]}, "notes_on_the_results": {"remarks": ["Cell 5 gave no elastic constants. They came out unstable, which this method's noise can cause.", "HSE06's highest filled and lowest empty levels at Γ, which may be a defect's, lie 5.70, 5.69, 6.29, 5.58 eV apart in the cells. It puts the six levels on each side of the gap 1.07 eV further apart, on average, than r²SCAN does.", "Tauc's line is fitted to the cells' mean r²SCAN spectrum of independent electrons, raised by that much, where α is 30,000 to 200,000 cm⁻¹. α first reaches 10,000 cm⁻¹ at 7.05 eV and 100,000 cm⁻¹ at 8.55 eV.", "The cells' own indices are 1.487, 1.502, 1.504, 1.499, and those cells' mean density is 2.448 g/cm³."]}, "run_times": ["melt and quench on the learned potential PET-MAD-S 1.6 (with VASP's single points, to correct its pressure), 6 runs (97 to 102 atoms): 6,023 to 7,914 s each on 4 vCPUs (AMD EPYC).", "r²SCAN+rVV10 relaxation in VASP, 6 runs (97 to 102 atoms): 330 to 1,277 s each on 16 vCPUs (AMD EPYC).", "r²SCAN response to a field in VASP, 4 runs (100 to 102 atoms): 683 to 3,216 s each on 16 vCPUs (AMD EPYC, Intel Xeon).", "r²SCAN+rVV10 force constants in VASP, 4 runs (100 to 102 atoms): 609 to 1,008 s each on 16 vCPUs (AMD EPYC).", "r²SCAN+rVV10 elastic constants in VASP, 5 runs (100 to 102 atoms): 735 to 2,408 s each on 16 vCPUs (AMD EPYC, Intel Xeon).", "HSE06 levels in VASP, 4 runs (100 to 102 atoms): 169 to 214 s each on 16 vCPUs (AMD EPYC).", "r²SCAN optical spectrum in VASP, 4 runs (100 to 102 atoms): 402 to 1,119 s each on 16 vCPUs (AMD EPYC).", "r²SCAN response to a field in VASP (again, by damped steps, as the Born charges had missed their sum rule), 2 runs (102 atoms): 1,394 to 2,689 s each on 16 vCPUs (AMD EPYC, Intel Xeon).", "r²SCAN+rVV10 elastic constants in VASP, with no result: 1,082 s on 16 vCPUs (AMD EPYC)."]}